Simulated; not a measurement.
{"formula": "MnP2O7", "space_group": "P2_1/c", "property": "magnetic ground state among collinear orders", "method": {"name": "r²SCAN+U (U = 1.7 eV on Mn)", "program": "dft", "known_error": "On oxides and halides with a U in our tests, it told rightly whether a magnet has a net moment or is an antiferromagnet in 158 of 184, missed measured ordered moments by 0.3 μB on average, and gave an order to 10 of 11 that really have none. Its competing phases and elements may have used any of our builds. Put on one zero, their energies agreed within 0.13 meV per atom in nine of ten, but about one magnetic run in fifty ended in another state."}, "notes": ["The moments are spins alone, and a site's is that within a sphere whose radius is about 0.4 of its atom's shortest bond.", "In our tests on oxides, the gap in r²SCAN with a U missed measured ones by 0.5 eV on average, and was about as often too wide as too narrow."], "caution": "Some of these results are doubtful; see the notes after them.", "structure": {"cell": {"a": 4.801, "b": 12.35, "c": 9.007, "beta": 120.79}, "sites": [["Mn", "4e", 0.1236, 0.1491, 0.3416], ["P", "4e", 0.2767, 0.6953, 0.5607], ["P", "4e", 0.3883, 0.0186, 0.6967], ["O", "4e", 0.0218, 0.1878, 0.1184], ["O", "4e", 0.1708, 0.533, 0.2554], ["O", "4e", 0.2066, 0.7391, 0.1808], ["O", "4e", 0.2105, 0.1076, 0.5643], ["O", "4e", 0.3326, 0.5737, 0.6325], ["O", "4e", 0.4153, 0.2307, 0.9336], ["O", "4e", 0.4631, 0.0629, 0.3666]], "relaxed_in": "r²SCAN+U (U = 1.7 eV on Mn)", "starting_structure": "a calculated one from the Materials Project"}, "values": {"magnetic_order": "antiferromagnetic", "kind_of_order_is_decided_in_this_method": true, "net_moment_μB_per_formula_unit": 0.0, "site_moments_μB": {"Mn": [2.55, -2.55]}, "list_of_orders": [{"order": "the ground state's order (spins opposed in all of the Mn–Mn pairs at 4.80 Å, none at 4.92 Å and 1/3 at 5.15 Å)", "energy_meV_per_magnetic_atom": -2.0}, {"order": "spins opposed in all of the Mn–Mn pairs at 4.80 Å, all at 4.92 Å and none at 5.15 Å", "energy_meV_per_magnetic_atom": -0.9}, {"order": "spins opposed in all of the Mn–Mn pairs at 4.80 Å, none at 4.92 Å and 2/3 at 5.15 Å", "energy_meV_per_magnetic_atom": -0.7}, {"order": "spins opposed in none of the Mn–Mn pairs at 4.80 Å, all at 4.92 Å and 1/3 at 5.15 Å", "energy_meV_per_magnetic_atom": -0.3}, {"order": "parallel spins", "energy_meV_per_magnetic_atom": 0}]}, "ground_state": {"method": "r²SCAN+U", "program": "dft", "energy_above_hull_meV_per_atom": 0}, "notes_on_the_results": {"notes": ["By their coarse meshes of k-points, the list's energies can be several meV off.", "Spins are opposed in all of the Mn–Mn pairs at 4.80 Å and in none at 4.92 Å. The spins form (100) layers 1.0 to 3.1 Å apart, two up and two down.", "This is the lowest state found from 14 collinear starts. The list's distances and energies, per Mn, are from rougher runs with fewer k-points, on the structure relaxed from parallel spins. With the full k-points, and relaxed only where that promised a gain, this state lies 2.0 meV per Mn below parallel spins. Relaxing this order promised next to no gain, so its structure is the one to which the parallel start relaxed. The list leaves out further states, from −0.2 up."]}}